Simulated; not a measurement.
{"material": "amorphous Ga₇₈Sn₂₂ oxide", "nominal_atomic_percent": {"Ga": 29.89, "O": 61.69, "Sn": 8.43}, "how_its_cells_were_made": "The learned potential PET-MAD-S 1.6 cooled 6 melts of about 100 atoms (starting temperature 3100 to 3900 K) at 69 to 85 K/ps, with its pressure corrected to DFT's, to 45% of their starting temperature, and then to 300 K in a few ps. VASP, in r²SCAN+rVV10 without spin, then relaxed each glass's atoms and volume at 0 K. Springs kept the hot anions from pairing. So fast a quench leaves more disorder than a real glass has, and the composition may really crystallise or unmix.", "cell": "Number 4 of 6. One cell's values scatter about the glass's.", "atoms_in_the_cell": {"Ga": 30, "O": 63, "Sn": 9}, "structure": {"method": "A learned potential's quench, last relaxed in r²SCAN+rVV10 by our DFT code.", "cubic_cell_side_angstrom": 10.711, "positions_angstrom": {"Ga": [[10.57, 10.52, 5.9], [1.61, 9.33, 8.21], [2.45, 1.33, 9.6], [2.96, 4.09, 0.32], [10.25, 1.49, 3.85], [1.65, 1.01, 1.67], [5.15, 10.27, 5.63], [1.08, 8.72, 3.41], [6.94, 5.96, 1.15], [5.5, 1.88, 0.24], [5.36, 3.16, 5.67], [4.66, 7.93, 0.08], [4.79, 7.46, 7.58], [5.46, 3.67, 2.78], [7.38, 1.27, 4.46], [9.21, 10.4, 8.73], [10.65, 5.41, 10.62], [1.97, 3.76, 3.2], [5.74, 6.27, 4.82], [6.63, 9.87, 10.54], [8.18, 4.33, 6.19], [2.21, 6.6, 8.91], [1.72, 9.0, 0.71], [3.08, 3.62, 7.49], [8.39, 3.53, 9.92], [10.68, 4.58, 5.04], [2.77, 1.31, 4.8], [10.62, 2.96, 8.07], [8.8, 0.82, 1.31], [4.61, 10.56, 8.35]], "O": [[3.13, 7.85, 1.12], [2.59, 4.95, 1.95], [0.1, 10.3, 7.7], [3.97, 7.08, 9.17], [3.45, 2.74, 5.77], [7.31, 2.4, 5.96], [6.86, 0.74, 0.79], [9.94, 5.26, 1.55], [0.94, 1.04, 5.08], [7.63, 3.86, 7.98], [8.91, 2.68, 0.75], [5.81, 8.98, 1.34], [6.51, 10.32, 4.37], [0.17, 6.42, 5.49], [6.29, 6.48, 8.14], [8.71, 6.04, 7.0], [10.56, 0.89, 2.14], [5.14, 9.14, 7.07], [4.96, 3.68, 7.4], [1.7, 5.43, 10.24], [1.76, 0.03, 0.04], [8.87, 8.59, 7.55], [1.71, 2.55, 8.27], [8.45, 9.76, 2.21], [2.06, 7.84, 7.23], [5.69, 2.32, 4.01], [7.53, 7.64, 4.76], [5.15, 6.27, 0.94], [7.96, 7.21, 2.0], [10.03, 4.17, 9.36], [2.77, 10.7, 8.15], [7.05, 4.44, 2.2], [8.92, 4.74, 4.41], [7.34, 10.68, 8.78], [10.05, 3.56, 6.44], [5.47, 0.94, 7.01], [3.98, 4.28, 9.53], [1.44, 8.25, 9.68], [9.47, 10.2, 10.57], [0.11, 3.3, 3.45], [2.02, 2.49, 0.38], [5.25, 7.59, 3.59], [7.58, 8.26, 10.19], [3.52, 10.43, 4.99], [1.84, 4.67, 4.78], [5.04, 9.41, 9.72], [4.66, 3.13, 1.25], [2.32, 7.36, 3.88], [10.62, 8.95, 4.88], [0.29, 8.18, 1.73], [4.34, 1.27, 9.68], [9.75, 6.96, 10.04], [6.59, 2.75, 9.71], [9.23, 1.68, 8.45], [8.42, 1.97, 3.12], [7.44, 5.28, 10.18], [4.62, 5.09, 3.64], [9.12, 0.61, 5.13], [2.55, 2.03, 3.07], [2.01, 9.98, 2.47], [2.23, 5.28, 7.44], [4.29, 6.58, 6.02], [6.46, 4.76, 5.5]], "Sn": [[2.23, 6.47, 5.74], [9.25, 7.56, 5.77], [8.98, 3.88, 2.52], [3.74, 6.59, 2.55], [5.83, 4.63, 8.91], [7.18, 1.77, 7.88], [6.88, 8.73, 3.04], [9.21, 8.36, 0.84], [8.2, 7.01, 8.71]]}}, "density": {"method": "The volume that VASP's r²SCAN+rVV10 gave after the learned potential's quench.", "known_error": "It was 4% from the measured density (root mean square) in 45 oxide glasses and dense films.", "g_per_cm3": 5.63}, "thermal_conductivity": {"method": "Calculated by the harmonic theory of Allen and Feldman, in r²SCAN+rVV10 without spin, by our plane-wave PAW DFT code. That relaxed the cell's atoms again at its volume, to 0.003 eV/Å, and found its force constants by perturbation theory, at 500 eV and Γ. They were interpolated to 4×4×4 wavevectors, with the long-ranged forces of the Born charges. A mode's diffusivity sums its couplings to the others by the heat flux, and we gave that sum's delta function a Gaussian's standard deviation of 1.1 meV, which is four spacings of the lower half of the modes. The modes have Bose–Einstein statistics, and the structure is frozen at every temperature. Anharmonicity, the long free paths of sound waves, any electrons' heat and a film's interfaces are left out.", "known_error": "It usually reads low, and it failed its check on films. For about 55 bulk oxide glasses at room temperature, it gave a median 0.8 of the measured value, and 0.65 to 1.1 for eight in ten. About a quarter of those were measured as diffusivities, which we multiplied by our own heat capacities. For 19 oxide and nitride films the median was 0.8 too, but that range was 0.5 to 1.6, and it predicted the changes between one laboratory's films no better than assuming none. In–Zn and In–Ga–Zn oxides read 0.45 to 0.75, and no oxide of Hf or Zr could be checked. Other temperatures are nearly unchecked, and the cold values can be much lower still, as Si₃N₄'s was at 100 K.", "at_300_k_w_per_m_k": 0.888, "along_x_y_and_z_at_300_k_w_per_m_k": [0.878, 0.88, 0.907], "by_temperature_w_per_m_k": {"100 K": 0.48, "150 K": 0.647, "200 K": 0.758, "250 K": 0.835, "300 K": 0.888, "400 K": 0.955, "500 K": 0.991, "600 K": 1.01}}, "dielectric_response": {"method": "Perturbation theory in r²SCAN+rVV10 by our DFT code, on a shifted 2×2×2 mesh, with the ions' part from the harmonic modes at Γ. One soft mode can dominate that part in a cell.", "known_error": "These weren't themselves checked against measurements. In 356 oxide cells both constants were a median 2% above those of a method in VASP, whose static constant erred by about 25% against measured oxides. That one was 1.6 to 1.8 times too high for five of nine films with much La or Zr, and only 0.4 to 0.6 of the four highest measured constants, those of Nb₂O₅, SrTa₂O₆, LaLuO₃ and a bismuth borate.", "electronic_dielectric_constant": 3.78, "static_dielectric_constant": 11.7, "mean_born_charges_e": {"Ga": 3.01, "O": -2.01, "Sn": 4.03}}, "run_times": ["r²SCAN+rVV10 relaxation, perturbation theory with a field and Allen–Feldman sums in our DFT code (102 atoms): 643 s on 16 vCPUs (AMD EPYC)."]}